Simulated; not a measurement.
{"material": "amorphous Si₃₆N₃₅C₂₉ at 2.756 g/cm³", "nominal_atomic_percent": {"C": 29.0, "N": 35.0, "Si": 36.0}, "how_its_cells_were_made": "Learned potentials (NEPs) cooled 6 melts of about 100 atoms (starting temperature 4300 to 4600 K) at 9.4 to 150 K/ps, at the stated density. Of several coolings of each, the amorphous one of lowest energy was annealed by the learned potential PET-MAD. The amorphous ones were 6 from NEP89. VASP, in r²SCAN+rVV10 without spin, then relaxed each glass's atoms at 0 K. Springs hindered gas molecules from forming while it was hot. The density is an input. So fast a quench leaves far more dangling bonds than a real film has, and the composition may really crystallise or unmix.", "cells": 6, "density": {"method": "It's an input.", "g_per_cm3": 2.76}, "pressure": {"method": "The static pressure at that density, in r²SCAN+rVV10 by our DFT code.", "known_error": "It was within 1.5 GPa of VASP's in 19 films. It depends on the quench, and isn't a prediction of a deposited film's stress.", "gpa": -3.2}, "thermal_conductivity": {"method": "Calculated by the harmonic theory of Allen and Feldman, in r²SCAN+rVV10 without spin, by our plane-wave PAW DFT code. That relaxed each cell's atoms again at its volume, to 0.003 eV/Å, and found its force constants by perturbation theory, at 500 eV and the k-point (¼, ¼, ¼). They were interpolated to 4×4×4 wavevectors, with the long-ranged forces of the Born charges. Those forces are left out in cells 1, 4 and 6, where the filled and empty levels at that k-point, which may be a defect's, lie within 0.5 eV, and the levels there are smeared by 0.05 eV. A mode's diffusivity sums its couplings to the others by the heat flux, and we gave that sum's delta function a Gaussian's standard deviation of 1.8 to 2 meV, which is four spacings of the lower half of the modes. The modes have Bose–Einstein statistics, and the structure is frozen at every temperature. Anharmonicity, the long free paths of sound waves, any electrons' heat and a film's interfaces are left out.", "known_error": "It failed its check, and can read far too low. For 17 films of silicon nitride, silicon and carbon at room temperature, it gave a median 0.7 of the measured value, and 0.4 to 1.0 for eight in ten. It told them apart no better than one constant does. Hydrogenated silicon came out at a third of the measured value, and a bulk diamond-like carbon at under a tenth. Three carbon films read 0.8 to 1.5 at room temperature, and 0.4 to 0.9 at 100 K.", "numerical_tests": "In tests on ten networks' cells, more k-points moved the value at 300 K by 1% or less, and the Born charges' forces by up to 3%. Twice the atoms raised silicon's by 11%. VASP's force constants, with our own sum, agreed within about 1% in one cell.", "cautions": ["Some of these results are doubtful; see the notes after them."], "at_300_k_w_per_m_k": 1.32, "its_standard_error_over_the_cells": 0.03, "by_cell_at_300_k_w_per_m_k": {"1": 1.24, "2": 1.4, "3": 1.34, "4": 1.28, "5": 1.37, "6": 1.29}, "thermal_diffusivity_at_300_k_mm2_per_s": 0.656, "by_temperature_w_per_m_k": {"100 K": 0.485, "150 K": 0.791, "200 K": 1.03, "250 K": 1.2, "300 K": 1.32, "400 K": 1.48, "500 K": 1.57, "600 K": 1.63}, "notes_on_the_results": {"cautions": ["In every cell, halving or doubling the Gaussian changes the value at 100 K by 18 to 22%."]}}, "minimum_thermal_conductivity": {"method": "Cahill and Pohl's formula, for comparison, with the speeds of sound from Voigt's averages of VASP's r²SCAN+rVV10 elastic constants. For those a learned potential proposed how the ions follow a strain.", "known_error": "For 17 films, the value at 300 K was a median 0.75 of the measured one, and 0.55 to 1.5 for eight in ten. It told them apart no better than one constant does.", "longitudinal_and_transverse_speeds_km_per_s": [10.1, 5.94], "at_300_k_w_per_m_k": 1.6, "at_high_temperature_w_per_m_k": 2.5}, "thermodynamics": {"method": "Our harmonic sums over the same r²SCAN+rVV10 modes of our DFT code, at constant volume.", "known_error": "They weren't checked against measurements. They leave out anharmonicity, expansion, the glass transition and the configurational entropy.", "heat_capacity_j_per_g_k": {"100 K": 0.162, "150 K": 0.323, "200 K": 0.477, "250 K": 0.614, "300 K": 0.73, "400 K": 0.905, "500 K": 1.02, "600 K": 1.1}, "vibrational_entropy_at_300_k_j_per_k_and_mole_of_atoms": 9.68, "zero_point_energy_mev_per_atom": 115.0}, "vibrations": {"method": "Our sums over the same harmonic r²SCAN+rVV10 modes and Allen–Feldman diffusivities of our DFT code, with the cells pooled. A participation ratio is 1 where all atoms share a mode's energy equally.", "known_error": "They weren't checked against measurements. In four cells of various glasses, VASP's wavenumbers agreed within about 5 cm⁻¹ (root mean square). So small a cell describes the lowest band poorly, and overstates a localised mode's participation ratio.", "columns": ["per cent of the modes", "their mean diffusivity in mm²/s", "per cent of the conductivity at 300 K", "their mean participation ratio at Γ", "per cent of the infrared intensity at Γ, by the Born charges of cells 2, 3 and 5"], "by_wavenumber_per_cm": {"0 to 200": [6.6, 1.486, 26.7, 0.44, 0.5], "200 to 400": [24.2, 0.78, 44.6, 0.48, 3.7], "400 to 600": [21.7, 0.529, 20.9, 0.44, 12.3], "600 to 800": [18.7, 0.23, 5.4, 0.3, 28.3], "800 to 1000": [17.1, 0.162, 2.1, 0.19, 37.6], "1000 to 1200": [7.0, 0.08, 0.3, 0.09, 9.2], "1200 to 1400": [2.3, 0.012, 0.0, 0.04, 2.0], "1400 to 1600": [1.6, 0.007, 0.0, 0.04, 2.1], "1600 to 1800": [0.2, 0.0, 0.0, 0.02, 0.0], "1800 to 2000": [0.2, 0.005, 0.0, 0.02, 1.0], "2000 to 2200": [0.4, 0.009, 0.0, 0.02, 3.0], "2200 to 2400": [0.1, 0.001, 0.0, 0.02, 0.2]}}, "dielectric_response": {"method": "Perturbation theory in r²SCAN+rVV10 by our DFT code, on a shifted 2×2×2 mesh, with the ions' part from the harmonic modes at Γ. One soft mode can dominate that part in a cell, so these are medians over cells 2, 3 and 5.", "known_error": "These weren't checked against measurements, and defect levels in a quenched cell's gap can inflate them. In 16 cells the electronic constant was a median 7% above that of a method in VASP, and the static one 11%.", "electronic_dielectric_constant": 5.43, "static_dielectric_constant": 9.4, "mean_born_charges_e": {"C": -0.84, "N": -2.63, "Si": 3.23}}, "run_times": ["r²SCAN+rVV10 relaxation, perturbation theory and Allen–Feldman sums in our DFT code, 3 runs (97 to 103 atoms): 434 to 521 s each on 16 vCPUs (AMD EPYC).", "r²SCAN+rVV10 relaxation, perturbation theory with a field and Allen–Feldman sums in our DFT code, 3 runs (97 to 103 atoms): 584 to 1,066 s each on 16 vCPUs (AMD EPYC)."]}